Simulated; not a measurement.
{"formula": "CaI4", "space_group": "P-1", "property": "Bader charges", "method": {"name": "r²SCAN+rVV10, with Bader's analysis of the density", "program": "our DFT code", "known_error": "In our tests on over 100 crystals, our DFT code's and VASP's mean charges of an element differed by 0.01 e in the median, and by about 0.3 e at most, in perchlorates, where our DFT code's match a calculation with all the electrons."}, "notes": ["Sites are numbered by element in the order of the structure's list, and are given only where an element's atoms differ by 0.05 e or more.", "A Bader charge is not an oxidation state: in a salt it's usually smaller, and in an alloy it also counts how the atoms share the space.", "Our own script averages the atoms' charges, and gives any maximum of the density on a bond between two like atoms of a non-metal or metalloid to those atoms.", "The values leave out spin–orbit coupling.", "The remaining notes are on the crystal's structure and ground state.", "The gap of a halide in r²SCAN+rVV10 is typically 25 to 35% too narrow, by our tests.", "With spin–orbit coupling a gap in r²SCAN+rVV10 is usually too narrow, so it needn't be nearer the real one than the gap without."], "values": {"mean_charges_e": {"Ca": 1.53, "I": -0.38}, "charges_of_unlike_sites_e": {"I1": -0.51, "I2": -0.71, "I3": -0.07, "I4": -0.24}, "mean_basin_volumes_Å3": {"Ca": 15.0, "I": 45.7}}, "structure": {"cell": {"a": 6.138, "b": 8.536, "c": 8.606, "alpha": 106.63, "beta": 92.84, "gamma": 111.38}, "sites": [["Ca", "2i", 0.1733, 0.3261, 0.1122], ["I", "2i", 0.2396, 0.0124, 0.8434], ["I", "2i", 0.255, 0.532, 0.8564], ["I", "2i", 0.2474, 0.1563, 0.3892], ["I", "2i", 0.2921, 0.6822, 0.4167]], "relaxed_in": "r²SCAN+rVV10", "starting_structure": "a calculated one from the Open Quantum Materials Database"}, "ground_state": {"method": "r²SCAN+rVV10", "program": "our DFT code", "energy_above_hull_meV_per_atom": 33, "magnetic_order": "none"}, "run_times": {"this_property": ["Our DFT code, r²SCAN+rVV10 single point with Bader charges (10 atoms, 112 k-points): 23 s on 16 vCPUs (Intel Xeon)."]}}